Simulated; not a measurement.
{"material": "amorphous In₇₀Hf₃₀ oxide", "family": "amorphous oxide semiconductors", "design": {"base": "In", "second": "Hf", "second_percent": 30, "third": null, "third_percent": 0, "fourth": null, "fourth_percent": 0}, "nominal_atomic_percent": {"Hf": 11.32, "In": 26.42, "O": 62.26}, "method": "One cell of this glass, which learned potentials quenched from the melt and DFT then relaxed. One cell's values scatter about the glass's. Springs kept the hot anions from pairing. So fast a quench leaves more disorder than a real glass has, and the composition may really crystallise or unmix. VASP then calculated the cells in r²SCAN+rVV10 at one k-point, without spin. A cell counts as relaxed if no force is over 0.15 eV/Å. A learned potential proposes how the ions follow a strain or a field, and directions in which it slides are pinned. That can leave one cell's modulus a fifth too high. The moduli are Voigt's averages, an upper bound. Neighbours are counted within 1.32 times the cation's usual distance to its three nearest anions, and their means are over the cations. The mean bond length averages each kind of bond's median. The formation energy is from the elements' crystals and molecules, whose runs had their own cutoff and k-meshes, with no correction. The electrons' responses are plain r²SCAN's. The spectrum is of independent electrons on a finer mesh, with the empty bands raised by HSE06's shift. Tauc's line is fitted where α is 30,000 to 200,000 per cm, and no gap is given where it ends well below the cells' lowest transitions. The index is at 633 nm, from ε∞ in a finite field, with that spectrum's dispersion.", "check_against_measurements": {"summary": "Against measurements on dense films and bulk glasses of oxides and oxynitrides, this method's mean error, and its root-mean-square error in a change, were: density 1% low and 5% (45 cases); Young's modulus 18% low and 21% (29 cases); index 1% high and 3% (34 cases); dielectric constant κ 3% low and 37% (76 cases); Tauc gap 13% low and 23% (31 cases, and 1 with no value). Over amorphous materials of all sorts, they were 1% high and 2% for 50 bond lengths, and 1% high and 13% for 53 coordination numbers. No formation energy or thermal conductivity was compared.", "properties": {"density": {"bar": "met", "least_change_taken_as_resolved": "12%"}, "Young's modulus": {"bar": "missed, with an error in a change of 21% (23% among films), against a bar of 11% and 64% for predicting no change", "least_change_taken_as_resolved": "26%"}, "refractive index": {"bar": "missed, with an error in a change of 4.1% among films, against a bar of 3.5% and 19% for predicting no change", "least_change_taken_as_resolved": "7%"}, "dielectric constant κ": {"bar": "missed, with an error in a change of 37% (45% among films), against a bar of 15% and 90% for predicting no change", "least_change_taken_as_resolved": "57%"}, "mean bond length": {"bar": "missed, with an error in a change of 2.7% among films, against a bar of 2% and 22% for predicting no change", "least_change_taken_as_resolved": "4%"}, "mean coordination number": {"bar": "missed, with an error in a change of 13% (15% among films), against a bar of 10% and 69% for predicting no change", "least_change_taken_as_resolved": "17%"}}}, "atoms_in_the_cell": {"Hf": 11, "In": 26, "O": 61}, "density_g_per_cm3": 7.606, "youngs_modulus_gpa": 104.584, "mean_coordination": 5.595, "mean_bond_length_angstrom": 2.126, "formation_energy_ev_per_atom": -2.418, "bulk_modulus_gpa": 86.391, "shear_modulus_gpa": 40.279, "failures": [], "structure_from_the_learned_potential": {"cubic_cell_side_angstrom": 10.921, "positions_angstrom": {"Hf": [[4.137, 10.52, 9.875], [9.287, 7.88, 10.102], [7.155, 5.733, 9.314], [2.555, 7.309, 6.15], [7.059, 10.006, 3.735], [2.497, 1.523, 4.496], [8.494, 4.342, 5.471], [5.733, 5.006, 1.209], [0.122, 9.855, 4.58], [5.363, 0.529, 6.912], [10.307, 2.398, 3.427]], "In": [[9.567, 10.49, 1.327], [2.438, 4.858, 9.443], [0.588, 2.001, 10.135], [6.135, 2.657, 4.09], [2.843, 3.477, 1.889], [4.105, 3.881, 6.349], [10.911, 5.252, 0.883], [8.805, 8.127, 6.202], [2.582, 6.92, 2.262], [4.854, 7.731, 8.377], [3.851, 9.44, 4.453], [8.372, 7.166, 2.727], [8.305, 2.427, 8.822], [0.003, 5.924, 4.376], [7.346, 9.991, 9.182], [0.436, 2.805, 6.797], [8.661, 0.796, 6.006], [2.091, 8.041, 10.02], [0.645, 10.038, 7.898], [8.322, 3.058, 1.006], [5.567, 1.302, 1.174], [5.303, 3.121, 9.529], [1.86, 10.503, 1.642], [10.683, 5.998, 7.92], [5.827, 6.625, 5.489], [5.947, 8.488, 0.973]], "O": [[2.299, 8.556, 1.114], [0.325, 1.117, 4.945], [8.891, 5.542, 3.862], [4.339, 8.401, 10.318], [9.101, 9.905, 10.339], [6.279, 0.804, 3.022], [6.608, 3.494, 2.263], [7.286, 7.982, 4.71], [4.546, 3.111, 0.604], [1.392, 2.251, 2.85], [3.959, 2.583, 3.571], [6.92, 2.051, 10.579], [7.545, 4.859, 0.211], [3.822, 0.283, 5.65], [6.037, 10.391, 10.915], [7.916, 9.149, 2.036], [1.626, 3.571, 0.125], [4.628, 1.223, 8.766], [3.606, 0.423, 0.725], [6.541, 4.666, 5.118], [8.401, 8.442, 8.176], [5.261, 5.488, 10.181], [5.413, 9.777, 8.253], [6.94, 3.923, 8.415], [5.526, 2.389, 6.127], [5.274, 9.166, 2.993], [7.213, 7.697, 10.292], [3.802, 3.887, 8.369], [6.382, 6.717, 2.05], [1.106, 5.552, 2.681], [3.894, 5.742, 5.63], [2.224, 10.545, 3.707], [9.006, 10.487, 4.249], [9.951, 10.066, 6.534], [2.375, 9.932, 9.116], [2.341, 2.82, 5.989], [3.845, 5.342, 1.982], [0.981, 6.108, 6.209], [1.547, 6.176, 10.745], [2.579, 7.736, 4.143], [6.262, 6.524, 7.589], [9.131, 1.396, 2.089], [2.872, 6.948, 8.251], [1.513, 9.131, 6.151], [0.066, 9.741, 2.587], [9.234, 5.95, 9.401], [10.012, 3.832, 2.029], [4.481, 8.25, 6.127], [6.691, 10.687, 5.617], [10.191, 7.941, 4.569], [9.216, 2.764, 6.945], [0.727, 4.223, 8.363], [0.485, 0.308, 0.328], [10.578, 3.844, 4.945], [9.648, 2.855, 10.262], [0.535, 1.204, 8.207], [8.332, 2.447, 4.533], [0.16, 8.05, 8.932], [7.488, 0.745, 7.886], [9.073, 5.958, 6.576], [9.735, 7.055, 1.028]]}}, "structure_relaxed_by_dft": {"cubic_cell_side_angstrom": 10.896, "positions_angstrom": {"Hf": [[4.132, 10.502, 9.858], [9.292, 7.873, 10.13], [7.187, 5.741, 9.243], [2.522, 7.28, 6.128], [7.049, 9.986, 3.73], [2.49, 1.508, 4.495], [8.457, 4.322, 5.51], [5.718, 5.009, 1.176], [0.123, 9.804, 4.566], [5.347, 0.505, 6.894], [10.261, 2.371, 3.432]], "In": [[9.527, 10.477, 1.318], [2.488, 4.867, 9.44], [0.602, 2.017, 10.096], [6.122, 2.654, 4.075], [2.808, 3.52, 1.911], [4.126, 3.873, 6.309], [10.869, 5.196, 0.825], [8.777, 8.073, 6.203], [2.545, 6.921, 2.211], [4.83, 7.683, 8.376], [3.815, 9.396, 4.426], [8.377, 7.159, 2.768], [8.305, 2.41, 8.814], [0.022, 5.866, 4.315], [7.326, 9.942, 9.158], [0.449, 2.817, 6.784], [8.652, 0.781, 6.007], [2.084, 8.044, 10.006], [0.631, 10.016, 7.89], [8.305, 3.058, 1.0], [5.548, 1.336, 1.172], [5.319, 3.119, 9.478], [1.842, 10.551, 1.643], [10.682, 5.992, 7.927], [5.79, 6.62, 5.436], [5.934, 8.461, 0.983]], "O": [[2.253, 8.593, 1.115], [0.326, 1.102, 4.95], [8.856, 5.518, 3.912], [4.322, 8.383, 10.307], [9.095, 9.896, 10.295], [6.247, 0.796, 3.022], [6.57, 3.469, 2.23], [7.274, 7.97, 4.699], [4.521, 3.147, 0.57], [1.377, 2.204, 2.827], [3.938, 2.587, 3.562], [6.92, 2.037, 10.536], [7.517, 4.833, 0.168], [3.811, 0.28, 5.626], [6.024, 10.368, 10.895], [7.903, 9.13, 2.029], [1.616, 3.582, 0.133], [4.627, 1.218, 8.739], [3.599, 0.451, 0.721], [6.5, 4.649, 5.12], [8.379, 8.362, 8.184], [5.266, 5.532, 10.112], [5.39, 9.734, 8.232], [6.965, 3.925, 8.358], [5.536, 2.362, 6.121], [5.264, 9.132, 2.99], [7.221, 7.671, 10.295], [3.813, 3.885, 8.326], [6.395, 6.687, 2.065], [1.143, 5.463, 2.633], [3.855, 5.727, 5.585], [2.191, 10.506, 3.713], [8.998, 10.475, 4.228], [9.919, 10.003, 6.515], [2.376, 9.925, 9.082], [2.346, 2.822, 5.973], [3.853, 5.369, 1.97], [0.938, 6.095, 6.18], [1.582, 6.176, 10.753], [2.505, 7.711, 4.116], [6.242, 6.511, 7.538], [9.085, 1.4, 2.073], [2.838, 6.923, 8.228], [1.509, 9.114, 6.143], [0.058, 9.749, 2.578], [9.271, 5.929, 9.447], [9.97, 3.836, 2.065], [4.449, 8.229, 6.102], [6.69, 10.638, 5.617], [10.152, 7.893, 4.534], [9.207, 2.758, 6.937], [0.768, 4.219, 8.36], [0.464, 0.323, 0.301], [10.551, 3.824, 4.946], [9.656, 2.911, 10.245], [0.52, 1.207, 8.179], [8.305, 2.434, 4.532], [0.162, 8.042, 8.932], [7.48, 0.729, 7.874], [9.013, 5.913, 6.649], [9.741, 7.038, 1.07]]}}, "run_times": ["melt and quench on the learned potential PET-MAD-S 1.6 (with VASP's single points, to correct its pressure), 6 runs (98 to 101 atoms): 3,417 to 6,288 s each on 16 vCPUs (AMD EPYC).", "r²SCAN+rVV10 relaxation in VASP, 6 runs (98 to 101 atoms): 478 to 5,312 s each on 16 vCPUs (AMD EPYC, Intel Xeon).", "r²SCAN response to a field in VASP, 4 runs (98 atoms): 1,006 to 2,343 s each on 16 vCPUs (AMD EPYC, Intel Xeon).", "r²SCAN+rVV10 force constants in VASP, 4 runs (98 atoms): 827 to 1,723 s each on 16 vCPUs (AMD EPYC, Intel Xeon).", "r²SCAN+rVV10 elastic constants in VASP, 6 runs (98 to 101 atoms): 1,441 to 5,077 s each on 16 vCPUs (AMD EPYC, Intel Xeon).", "HSE06 levels in VASP, 4 runs (98 atoms): 228 to 322 s each on 16 vCPUs (AMD EPYC).", "r²SCAN optical spectrum in VASP, 4 runs (98 atoms): 1,321 to 1,506 s each on 16 vCPUs (AMD EPYC, Intel Xeon)."]}